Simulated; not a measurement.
{"formula": "ScZr2Pd3", "space_group": "P4/mmm", "property": "optical response and colour of a metal", "method": {"name": "r²SCAN", "program": "dft", "known_error": "In our tests on 21 metals, its reflectance near 633 nm missed the measured one by 4 percentage points in the median, but by 19 to 28 in copper, TiN and AuAl₂, and in an earlier test by 38 in VN."}, "notes": ["The spectrum is that of independent particles, without local fields or spin–orbit coupling. The free electrons' damping isn't calculated, but taken as 0.1 eV. The transitions between bands are smeared by 0.1 eV, and their lifetimes, which would smooth peaks and dips, are left out.", "A reflectance is a flat surface's at normal incidence, and the colour is that of its mirror reflection in daylight. They and ε are means over polarisations. The film is free-standing and has that mean ε, and the sunlight is AM1.5G. The sphere is far smaller than the wavelength, and a value for a range is a mean over photon energy. The dip is the lowest clear local minimum from 390 to 750 nm, and its place is only rough.", "These are the figures of the magnetic order that is given, and can change much with that order. The plasma energy and colour can be far off if the moments are false.", "The lowest plasmon is taken as the first energy at which ε₁ rises through zero with an ε₂ under 2, or under 5 if that zero is sharp. The strongest peak of energy loss can lie far higher. Over 8 eV ε₁ often grazes zero, so the plasmon can be many eV wide, and another zero could have counted. Its energy hasn't been tested against measurement."], "caution": "The crystal's structure or ground state is in some doubt; see the notes after the results.", "values": {"unscreened_plasma_energy_of_free_electrons_eV": 5.17, "least_unscreened_plasma_energy_over_polarisations_eV": 4.22, "polarisation_of_plasmon_and_onset": "across c", "lowest_plasmon_eV": 11.23, "interband_onset_eV": null, "reflectance_percent": {"450 nm": 28, "550 nm": 54, "633 nm": 70, "650 nm": 71}, "permittivity_at_633_nm": {"ε1": -9.3, "ε2": 7.7}, "dip_in_reflectance": {"wavelength_nm": 410, "reflectance_percent": 25}, "interband_ε2": {"0.5 eV": 65, "0.75 eV": 41, "1 eV": 28, "1.25 eV": 20, "1.5 eV": 14, "2 eV": 6.8, "3 eV": 5.4, "5 eV": 13}, "plasmonic_quality_−ε1/ε2_at_633_nm": 1.2, "colour_CIELAB": {"L*": 78, "a*": 8, "b*": 32, "C*": 33}, "sunlight_absorbed_by_an_opaque_piece_percent": 35, "daylight_through_a_10_nm_film_percent": 55, "width_of_hyperbolic_range_eV": 0.0, "absorption_of_a_small_sphere_in_water_um2_per_um3": {"400 to 700 nm": 30, "700 to 1350 nm": 4.4}, "mean_interband_ε2_from_800_to_2500_nm": 30}, "structure": {"cell": {"a": 3.253, "c": 10.384}, "sites": [["Sc", "1a", 0, 0, 0], ["Zr", "2g", 0, 0, 0.3307], ["Pd", "1d", 0.5, 0.5, 0.5], ["Pd", "2h", 0.5, 0.5, 0.1587]], "relaxed_in": "r²SCAN", "starting_structure": "a calculated one from the Alexandria database"}, "ground_state": {"method": "r²SCAN", "program": "dft", "energy_above_hull_meV_per_atom": 71, "magnetic_order": "antiferromagnetic", "kind_of_order_is_decided_in_this_method": false}, "notes_on_the_results": {"notes": ["The free electrons' plasma energy is 5.17 eV (5.6 across c and 4.2 along c). The plasmon is given for light polarised across c, where the crystal conducts best. That polarisation's ε₁ first rises through zero at 2.57 eV, but with an ε₂ of 5.6 that is too damped to count as a plasmon. The lowest zero that is sharp, or has little loss, is the plasmon at 11.23 eV. By axis, the lowest plasmons are: none under 8 eV (a zero at 2.57 eV is too damped) across c and 2.43 eV along c.", "Up to 8 eV, the mean ε₂ of the transitions between bands has a local peak of 13 at 4.7 eV. For light polarised across c, the ε₂ of the transitions between bands is already over 1 at 0.3 eV, the lowest energy that is looked at, so no onset is given. A clear window, in which it stays under 1 just above the plasmon, is looked for only where the plasmon lies under 5 eV.", "At 633 nm, depending on the polarisation, it reflects 68% across c and 73% along c, a contrast of 5 points.", "Between 0.5 and 5 eV, a small sphere of it in water absorbs with its most prominent peak at 2.28 eV, where its cross-section for each volume is 53 μm² per μm³ and ε is −2.8 + 3.2i for the polarisation that absorbs most. The sphere's plasmon needs ε₁ near −3.5 and a small ε₂.", "From 4.71 eV to 4.97 eV, ε₁ is negative for one polarisation and positive for another, and that is the widest of several such stretches. But to count as hyperbolic it has to be larger in size than ε₂ in both, and no such range is 0.05 eV wide. Within that stretch it comes nearest at 4.89 eV, where ε is −1.3 + 12i across c and 1.6 + 16i along c.", "The remaining notes are on the crystal's structure and ground state.", "The magnetic order is undecided, since the lowest states are too close to rank with confidence. DFT often gives a metal weak moments that the real one lacks, so this one's may not be real."]}, "run_times": {"this_property": ["r²SCAN single point with independent-particle optics (6 atoms, 768 k-points, 192-point k-mesh for the optics, 110 bands, k·p interpolation between the k-points, spin-polarised): 2.4 min on 4 vCPUs (AMD EPYC)."]}}